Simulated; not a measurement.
{"formula": "Sr3Ir2C", "space_group": "C2/c", "property": "orbital make-up of the electronic states", "method": {"name": "r²SCAN, with Löwdin's projections of the states", "program": "our DFT code", "known_error": "In our tests on 61 crystals, our DFT code and VASP agreed within 0.05 eV on a centre and 1 point on a share nine times in ten, but another choice of orbitals often changes a share by 10 to 60% of itself, and typically moves a centre by 0.1 eV, or by 0.3 for an early metal's d and 0.7 for a metal's p."}, "notes": ["Our DFT code projects the states on free atoms' orbitals, made orthogonal by Löwdin's method, and our own script averages over energy, so counts and shares are approximate.", "A shell's centre is the mean energy of the middle 80% of its filled states, over all its element's atoms, and its marks are the means around their 10% and 90% points. Its count includes its share of the bonds, so a formally empty shell has one too.", "Energies are from the Fermi level, and states are counted down to −12 eV, or −17 for C 2p. A shell may have gaps between its marks, so its centre is a mean and needn't be a level. Weight in a distant band can pull a mark far out, and the centre too.", "Densities of states are of both spins, and are converged to about 5%, except beside narrow peaks and in dips. Those at the Fermi level are averaged over about 0.1 eV, so beside a steep edge they take in its tail.", "The rest of the states lies in shells that aren't named, such as most elements' outer s, or in no orbital, as between the atoms. Most metals' empty p shells aren't projected on, so their neighbours' counts and shares take in part of that weight.", "The empty d shell of Sr is projected on for the shares, and not for the counts.", "The d shell of Sr is wide enough to take in part of the neighbours' states, so its weight at the Fermi level can be too high.", "These states are calculated without spin–orbit coupling, which would split Ir 5d."], "values": {"filled_shells": {"Ir 5d": {"electrons_per_atom": 8.3, "centre_eV": -2.59, "lower_mark_eV": -5.0, "upper_mark_eV": -1.4}, "C 2p": {"electrons_per_atom": 3.4, "centre_eV": -4.33, "lower_mark_eV": -6.2, "upper_mark_eV": -0.8}}, "states_at_the_fermi_level_per_eV_per_atom": 0.49, "mean_states_per_eV_per_atom_in_ranges_from_the_fermi_level": {"−1.5 to 0 eV": 0.43, "−0.3 to 0 eV": 0.57, "0 to 0.3 eV": 0.42, "0 to 1.5 eV": 0.6}, "shares_at_the_fermi_level_percent": {"Sr 4d": 35, "Ir 5d": 24, "C 2p": 16, "the rest": 25}, "states_at_the_fermi_level_per_eV_per_atom_of_its_element": {"Sr 4d": 0.35, "Ir 5d": 0.36, "C 2p": 0.46}}, "structure": {"cell": {"a": 9.406, "b": 8.826, "c": 7.206, "beta": 100.48}, "sites": [["Sr", "4e", 0, 0.1071, 0.25], ["Sr", "8f", 0.1728, 0.4292, 0.9889], ["Ir", "8f", 0.1608, 0.2296, 0.6273], ["C", "4e", 0, 0.7816, 0.25]], "relaxed_in": "r²SCAN", "starting_structure": "a calculated one from the Alexandria database"}, "ground_state": {"method": "r²SCAN", "program": "our DFT code", "energy_above_hull_meV_per_atom": 26, "magnetic_order": "none"}, "notes_on_the_results": {"notes": ["Within 1.5 eV of the Fermi level the density of states, per eV and atom and averaged over about 0.1 eV, is highest (1.07) at +1.35 eV. Within 1.5 eV of the Fermi level it is lowest (0.26) at −0.70 eV."]}, "run_times": {"this_property": ["Our DFT code, r²SCAN single point with density of states, 2 runs (12 atoms, 180 k-points, 1,210-point k-mesh for the density of states): 53 to 55 s each on 16 vCPUs (AMD EPYC).", "Of these, the runs added for the analysis of the shells (methods run: r²SCAN) used 15 vCPU-minutes.", "Of these, the runs added for the analysis of the Fermi level (methods run: r²SCAN) used 14 vCPU-minutes.", "A calculation may also rest on runs that weren't added for it."]}}